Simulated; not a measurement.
{"series": "Crystals of Mo with 2 ligands bound by 6 C", "what_changes": "the ligands, or the crystal's form", "about": "These values are gathered from the members' own records, and the series may have further members that aren't given here. A pair of members is compared in the methods that have both. The methods disagree on it if two put it in opposite orders, each by more than any stated margin, and it's otherwise too close to tell if one is within that margin. Signs are counted likewise. A percentage is null where the mean size is within the margin. Agreement between methods doesn't show that they're right.", "quantities": [{"quantity": "the static energy of sublimation, in kJ/mol", "methods_and_checks": ["Plane-wave PAW DFT in VASP 6.6.1, at 520 eV, without spin–orbit coupling. rev-vdW-DF2 relaxed the crystal, with its cell and in its starting symmetry unless a mode at Γ proved clearly unstable, and the free molecule. r²SCAN-D4, r²SCAN+rVV10 and, in all but the dearest crystals, PBE0-D4 are single points on those structures. The compound is taken to stay this crystal and to evaporate whole: melting, other crystal forms, the loss of a ligand and decomposition weren't calculated, so a value doesn't show that it can be sublimed. In a check against measurements, rev-vdW-DF2 met our marks for enthalpies and temperatures, but missed our mark for changes between like compounds. They're mostly halides, carbonyls, cyclopentadienyls and β-diketonates, with no amide or alkoxide. Some vibrations, single points and gases' shapes were redone after its first scores. On 69 measured crystals the enthalpy's mean error was 13% in rev-vdW-DF2, 13% in r²SCAN-D4, 19% in r²SCAN+rVV10 and 11% in PBE0-D4, with biases of +8%, +3%, +17% and +3%. Part of that is the measurements', as two of one compound differ by 13% on average, in the 39 that have several. In rev-vdW-DF2 the change between 92 like pairs was off by 14 kJ/mol (81% of its mean size), with the right sign in 40 of the 53 changes of 10 kJ/mol or more. On 29, the kelvins at which a measured pressure is reached were off by 8%, 12%, 8% and 12%, in that order of methods, and the pressures by a mean 1.0, 1.6, 1.0 and 1.7 powers of ten. For the 16 metal-organics, hypothetical packings included, log10 of the calculated pressure over the measured one averaged +1.2, +1.9, +0.1 and +2.4, and 9 M(acac)3's entropies of sublimation were 12 to 20% too high, which r²SCAN+rVV10's high enthalpies offset. Hypothetical packings were off by 24% in 25 enthalpies and 15% in 6 temperatures, in rev-vdW-DF2. The worst temperature, ZrBr4's, was off by -44%."], "members": [{"member": "Mo(C6H6)2 (C6H6 is c1ccccc1) in Pa-3, hypothetical, packed as its analogue in COD 1505734", "note": "The crystal wasn't fully relaxed, and has a force of 0.02 eV/Å.", "rev-vdW-DF2": 98.5, "r²SCAN-D4": 90.2, "r²SCAN+rVV10": 105.2, "PBE0-D4": 85.5}, {"member": "Mo(C9H14Si)2 (C9H14Si is C[Si](C)(C)c1ccccc1) in P2_12_12_1, hypothetical, packed as its analogue in COD 2211547", "rev-vdW-DF2": 127.5, "r²SCAN-D4": 114.1, "r²SCAN+rVV10": 131.0, "PBE0-D4": 112.9}], "agreement": {"margin": 2.0, "all methods": {"on_each_member's_sign": {"agree": 2, "disagree": 0}, "on_each_pair's_order": {"agree": 1, "disagree": 0}}, "r²SCAN-D4 against rev-vdW-DF2": {"on_each_member's_sign": {"agree": 2, "disagree": 0}, "on_each_pair's_order": {"agree": 1, "disagree": 0}, "mean_difference": -10.9, "mean_absolute_difference_as_percent_of_the_mean_size": 9.6, "mean_absolute_difference_in_changes_between_members_as_percent_of_their_mean_size": 17.6}, "r²SCAN+rVV10 against rev-vdW-DF2": {"on_each_member's_sign": {"agree": 2, "disagree": 0}, "on_each_pair's_order": {"agree": 1, "disagree": 0}, "mean_difference": 5.1, "mean_absolute_difference_as_percent_of_the_mean_size": 4.5, "mean_absolute_difference_in_changes_between_members_as_percent_of_their_mean_size": 11.0}, "PBE0-D4 against rev-vdW-DF2": {"on_each_member's_sign": {"agree": 2, "disagree": 0}, "on_each_pair's_order": {"agree": 1, "disagree": 0}, "mean_difference": -13.8, "mean_absolute_difference_as_percent_of_the_mean_size": 12.2, "mean_absolute_difference_in_changes_between_members_as_percent_of_their_mean_size": 5.5}}}]}